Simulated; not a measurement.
{"material": "amorphous HfAl₂O₅", "defect": "Cr in place of Al", "method": "These results are calculated by density functional theory, in the hybrid HSE06 unless a key names another functional. The film is modelled by 6 periodic cells, with no surface, which were chosen from 8 for a low energy and a wide gap. First the learned potential PET-MAD-S 1.6 quenched them from the melt at about 70 K/ps, with springs to keep hot anions from pairing. r²SCAN then aged each by keeping whichever of over 100 local disturbances lowered it, and r²SCAN+rVV10 relaxed it to zero stress. Plain r²SCAN then relaxed its atoms once more. Each site is a random Al atom of a cell. The film only relaxes about the defect, and isn't melted or annealed with it, so an impurity that was there during growth may be bonded otherwise. Our plane-wave PAW DFT code relaxed each charge at fixed volume and spin, first in r²SCAN (500 eV) from distorted starts and from the neighbouring charges' structures, and then in HSE06 (450 eV) from the best of those, at the k-point (¼, ¼, ¼), with Γ too for the band edges. Spin–orbit coupling and zero-point motion are left out. Charged cells have Kumagai and Oba's correction, and vertical levels that of Gake et al., both in our own code, with the film's dielectric constants from perturbation theory in r²SCAN, at Γ in one to three of its cells.", "known_error": "In our tests, mostly on vacancies, H and main-group guests in oxides and nitrides, a site's thermodynamic level in HSE06 moved by 0.05 eV in VASP at the same structures (root mean square), by 0.2 in a cell four times as large, and by 0.2 with 60% more starts, which moved a mean of six sites by 0.1. Most hardly moved, and a few by 1 eV or more. Those starts moved HSE06's vertical levels by 0.4 eV, and formation energies in both HSE06 and r²SCAN by 0.2, apart from two sites in Si₃N₄. Where we compared them, HSE06's gaps of such cells lay from about 1.5 eV under measured ones (SiO₂ and AlN) to about 1 over (Nb₂O₅), so whether a level near an edge is in a real film's gap isn't settled.", "check_against_measurements": "In HSE06, eleven vertical levels in amorphous oxides were 0.9 eV from measured absorption, photoemission and detrapping energies (root mean square), which misses our bar of 0.6, though an absorption also has the attraction that these leave out. The error in a change was 1.2 eV, against 2.1 for predicting none. HSE06's thermodynamic levels in two silicate glasses failed against redox potentials in melts: under 80% of pairs were in order, and changes were worse than predicting none. A melt compensates each charge and these cells don't, and the errors follow the defect's charge, by about 1 eV for each unit.", "definitions": "A level is the Fermi level at which two relaxed charges are equal in energy, whatever barrier lies between them. A vertical level keeps the atoms of its first charge, and has no attraction between electron and hole. Each method's edges are its own highest filled and lowest empty levels of the same cell with nothing added. They can be tail states, and they and the film's own traps can lie on the miscoordinated atoms that a fast quench leaves. U is the level at which a charge gains an electron less that at which it loses one. It is given only at sites where every carrier is on or beside the defect, and the spin on the Cr changes in both steps with no bond between anions made or broken, so its mean needn't be the difference of the mean levels. A carrier counts as spread if under about half of it lies in a sphere of 15 atoms' volume. So small a cell can't hold a shallow, hydrogen-like state. A state with no unpaired electron is spin-restricted. Each method has its own state of each charge, which is the lowest that it found, except that one with a spread carrier has to be 0.7 eV lower to count, and one with a carrier trapped elsewhere 0.5 eV. Charges that weren't tried can be lower, as the film itself can trap further carriers. A bond is any contact within 0.45 Å of the covalent radii's sum that no third atom bridges at over 80°. Formation energies have the Fermi level at the method's own valence edge, and exchange atoms with bcc Cr and fcc Al. They leave out what the glass itself gained, where undoing the defect shows a gain. If the Cr held all the change, its formal valence would be the charge plus 3. An atom's spin or share is that in its Voronoi cell.", "charges_tried": ["+3", "+2", "+1", "0", "−1"], "site": "5 of 6", "place_angstrom": [1.11, 1.17, 5.49], "bonds_of_the_Al_that_was_there_in_r2scan": "O at 1.73, O at 1.75, O at 1.77, O at 1.80 Å", "the_host_cells_atoms_by_number_of_bonds_in_r2scan": {"Al": {"4": 15, "5": 12, "6": 1}, "Hf": {"5": 1, "6": 10, "7": 3}, "O": {"2": 6, "3": 56, "4": 8}}, "structure_before_relaxing_made_from_the_r2scan_host": {"lattice_angstrom": [[10.618, 0.159, -0.004], [0.159, 11.308, 0.23], [-0.005, 0.229, 10.898]], "positions_angstrom": {"Al1": [0.99, 9.96, 5.15], "Al2": [2.52, 11.26, 3.13], "Al3": [4.6, 9.72, 4.42], "Al4": [9.24, 10.96, 9.61], "Al5": [4.25, 2.27, 3.97], "Al6": [3.45, 5.4, 7.94], "Al7": [0.37, 10.29, 1.71], "Al8": [7.95, 9.86, 1.03], "Al9": [1.33, 5.86, 6.26], "Al10": [2.02, 4.98, 10.68], "Al11": [8.77, 0.58, 6.3], "Al12": [4.76, 6.37, 10.6], "Al13": [8.96, 1.45, 0.62], "Al14": [5.3, 5.09, 2.77], "Al15": [1.32, 0.73, 10.4], "Al16": [6.18, 1.04, 2.01], "Al17": [0.28, 8.64, 10.12], "Al18": [4.34, 3.21, 1.13], "Al19": [1.08, 3.37, 8.15], "Al20": [9.32, 8.65, 3.55], "Al21": [3.36, 9.65, 9.55], "Al22": [10.14, 5.83, 8.77], "Al23": [3.46, 7.29, 4.1], "Al24": [6.49, 0.38, 4.96], "Al25": [2.28, 7.64, 0.85], "Al26": [2.99, 8.5, 6.92], "Al27": [2.62, 1.19, 8.22], "Hf28": [7.99, 7.47, 10.2], "Hf29": [9.93, 8.75, 7.07], "Hf30": [6.82, 5.94, 7.63], "Hf31": [9.13, 1.92, 3.62], "Hf32": [6.51, 9.34, 7.4], "Hf33": [1.32, 2.82, 2.35], "Hf34": [6.52, 7.05, 4.59], "Hf35": [5.72, 0.67, 9.84], "Hf36": [5.57, 2.73, 7.17], "Hf37": [8.48, 2.88, 8.6], "Hf38": [5.12, 9.12, 1.51], "Hf39": [1.18, 5.87, 3.1], "Hf40": [9.1, 4.32, 5.71], "Hf41": [8.8, 5.41, 2.33], "O42": [9.84, 7.03, 2.91], "O43": [-0.4, 8.75, 5.03], "O44": [10.76, 5.18, 5.09], "O45": [4.16, 9.29, 8.01], "O46": [4.97, 4.94, 0.99], "O47": [6.89, 5.74, 3.03], "O48": [3.45, 5.52, 9.72], "O49": [10.42, 11.64, 10.9], "O50": [6.49, 10.65, 1.79], "O51": [8.18, 5.79, 0.59], "O52": [8.33, 10.14, 6.82], "O53": [2.52, 7.51, 2.63], "O54": [5.89, 7.5, 6.52], "O55": [1.64, 2.17, 9.41], "O56": [6.76, 1.24, 6.45], "O57": [10.59, 6.75, 7.27], "O58": [5.05, 4.78, 7.62], "O59": [10.23, 1.65, 1.87], "O60": [4.64, 5.96, 4.13], "O61": [2.31, 4.28, 3.22], "O62": [3.49, 8.68, 5.24], "O63": [6.07, 6.77, 9.51], "O64": [2.81, 6.82, 7.22], "O65": [4.97, 3.37, 2.82], "O66": [10.62, 11.42, 5.97], "O67": [7.7, 8.43, 4.06], "O68": [5.77, 10.23, 5.6], "O69": [8.99, 0.97, 8.14], "O70": [7.84, 5.96, 5.76], "O71": [7.95, 7.96, 8.06], "O72": [8.13, 0.37, 4.42], "O73": [9.1, 2.97, 10.39], "O74": [4.14, 7.57, 0.55], "O75": [10.39, 9.83, 8.73], "O76": [0.83, 8.78, 0.91], "O77": [2.26, -0.05, 4.84], "O78": [2.14, 8.4, 9.92], "O79": [8.38, 5.52, 8.87], "O80": [8.55, 3.84, 3.77], "O81": [9.14, 2.3, 5.74], "O82": [1.06, 10.2, 3.36], "O83": [5.16, 8.28, 3.45], "O84": [6.88, 8.38, 0.8], "O85": [0.81, 4.68, 9.48], "O86": [9.29, 9.92, 2.24], "O87": [1.63, 1.9, 6.98], "O88": [1.64, 6.0, 0.91], "O89": [4.33, 1.43, 8.38], "O90": [7.76, 1.75, 1.97], "O91": [5.18, 1.71, 0.68], "O92": [10.57, 4.48, 2.12], "O93": [4.48, 10.43, 10.74], "O94": [1.75, 0.12, 1.15], "O95": [4.0, 10.35, 2.89], "O96": [7.82, 0.41, 10.65], "O97": [10.08, 7.26, 9.83], "O98": [0.55, 2.11, 4.11], "O99": [2.31, 11.07, 9.36], "O100": [10.04, 3.94, 7.63], "O101": [2.12, 4.47, 7.22], "O102": [8.93, 9.39, 10.57], "O103": [7.35, 3.9, 7.08], "O104": [2.63, 3.32, 0.68], "O105": [5.53, 1.03, 3.66], "O106": [4.38, 2.61, 5.63], "O107": [2.01, 6.57, 4.81], "O108": [2.95, 1.66, 2.95], "O109": [6.58, 10.49, 9.0], "O110": [6.56, 2.34, 9.05], "O111": [1.36, 9.09, 6.71], "Cr112": [1.11, 1.17, 5.49]}}, "gap_in_hse06_ev": 5.74, "gap_in_r2scan_ev": 4.64, "levels": [{"charges": "+3/+2", "above_valence_edge_in_hse06_ev": 0.77, "below_conduction_edge_in_hse06_ev": 4.98, "above_valence_edge_in_r2scan_ev": 0.38}, {"charges": "+2/+1", "above_valence_edge_in_hse06_ev": 0.92, "below_conduction_edge_in_hse06_ev": 4.82, "above_valence_edge_in_r2scan_ev": 0.61}, {"charges": "+1/0", "above_valence_edge_in_hse06_ev": 2.58, "below_conduction_edge_in_hse06_ev": 3.17, "above_valence_edge_in_r2scan_ev": 2.16}, {"charges": "0/−1", "above_valence_edge_in_hse06_ev": 3.85, "below_conduction_edge_in_hse06_ev": 1.89, "above_valence_edge_in_r2scan_ev": 3.36}], "vertical_levels": [{"from_charge": "+3", "to_charge": "+2", "above_valence_edge_in_hse06_ev": 2.29, "below_conduction_edge_in_hse06_ev": 3.45}, {"from_charge": "+2", "to_charge": "+1", "above_valence_edge_in_hse06_ev": 2.3, "below_conduction_edge_in_hse06_ev": 3.44}, {"from_charge": "+1", "to_charge": "+2", "above_valence_edge_in_hse06_ev": -0.38, "below_conduction_edge_in_hse06_ev": 6.12, "notes_on_hse06": ["Here it lies within the valence band."]}, {"from_charge": "+1", "to_charge": "0", "above_valence_edge_in_hse06_ev": 4.21, "below_conduction_edge_in_hse06_ev": 1.53}, {"from_charge": "0", "to_charge": "+1", "above_valence_edge_in_hse06_ev": 1.07, "below_conduction_edge_in_hse06_ev": 4.67}, {"from_charge": "0", "to_charge": "−1", "above_valence_edge_in_hse06_ev": 5.89, "below_conduction_edge_in_hse06_ev": -0.15, "notes_on_hse06": ["Here it lies within the conduction band."]}, {"from_charge": "−1", "to_charge": "0", "above_valence_edge_in_hse06_ev": 1.93, "below_conduction_edge_in_hse06_ev": 3.81}], "u_by_charge_in_hse06_ev": {"+2": 0.16, "+1": 1.65, "0": 1.28}, "states_in_hse06": [{"charge": "+3", "unpaired_electrons": 0, "lowest_of_the_charges_tried_at_fermi_levels": "below 0.77 eV", "formation_energy_in_r2scan_ev": 0.11, "correction_included_in_hse06_ev": 1.37, "bonds_of_the_added_Cr": "O at 1.56, O at 1.60, O at 1.67, O at 1.70 Å", "other_minima": [{"uncorrected_energy_over_this_in_hse06_ev": 0.29, "unpaired_electrons": 2, "carriers": "some trapped elsewhere in the film"}], "unpaired_electrons_tried_in_either_method": [0, 2], "starts": {"HSE06": 2, "r²SCAN": 16}, "largest_force_ev_per_angstrom": 0.014, "relaxed_positions_of_atoms_that_moved_over_0.15_angstrom": {"Al1": [1.35, 8.9, 4.82], "Al2": [2.64, 11.2, 2.83], "Al11": [8.56, 0.72, 6.44], "Hf37": [8.45, 3.07, 8.76], "O59": [10.31, 1.58, 2.01], "O62": [3.34, 8.81, 5.12], "O64": [2.87, 6.79, 7.05], "O66": [10.66, 11.46, 6.24], "O69": [8.94, 1.1, 8.21], "O73": [9.14, 3.01, 10.54], "O77": [2.32, 0.16, 5.26], "O82": [1.33, 10.11, 3.42], "O98": [0.62, 1.93, 4.3], "O107": [1.75, 6.97, 4.77], "O108": [2.87, 1.56, 3.04], "Cr112": [1.05, 1.01, 5.62]}}, {"charge": "+2", "unpaired_electrons": 1, "carriers": "on or beside the defect", "lowest_of_the_charges_tried_at_fermi_levels": "above 0.77 eV and below 0.92 eV", "formation_energy_in_r2scan_ev": 0.49, "correction_included_in_hse06_ev": 0.69, "bonds_of_the_added_Cr": "O at 1.69, O at 1.69, O at 1.72, O at 1.73, O at 2.23 Å", "atoms_with_most_spin": [{"atom": "Cr112", "spin": 1.06}], "other_minima": [{"uncorrected_energy_over_this_in_hse06_ev": 0.27, "unpaired_electrons": 3, "carriers": "some trapped elsewhere in the film"}, {"uncorrected_energy_over_this_in_hse06_ev": 0.29, "unpaired_electrons": 1}], "unpaired_electrons_tried_in_either_method": [1, 3], "starts": {"HSE06": 3, "r²SCAN": 12}, "largest_force_ev_per_angstrom": 0.043, "relaxed_positions_of_atoms_that_moved_over_0.15_angstrom": {"Al2": [2.63, 11.26, 2.8], "Al7": [0.31, 10.44, 1.77], "Al11": [8.61, 0.63, 6.37], "Al15": [1.27, 0.71, 10.26], "Hf37": [8.46, 2.99, 8.72], "O59": [10.19, 1.3, 1.94], "O77": [2.06, 0.13, 5.24], "O81": [9.37, 2.22, 5.74], "O82": [1.22, 10.35, 3.39], "O94": [1.77, 0.22, 1.0], "Cr112": [0.8, 1.21, 5.56]}}, {"charge": "+1", "unpaired_electrons": 2, "carriers": "on or beside the defect", "lowest_of_the_charges_tried_at_fermi_levels": "above 0.92 eV and below 2.58 eV", "formation_energy_in_r2scan_ev": 1.1, "correction_included_in_hse06_ev": 0.19, "bonds_of_the_added_Cr": "O at 1.74, O at 1.77, O at 1.78, O at 1.89, O at 2.15 Å", "atoms_with_most_spin": [{"atom": "Cr112", "spin": 1.93}], "unpaired_electrons_tried_in_either_method": [0, 2], "starts": {"HSE06": 1, "r²SCAN": 13}, "largest_force_ev_per_angstrom": 0.036, "relaxed_positions_of_atoms_that_moved_over_0.15_angstrom": {"Al7": [0.25, 10.45, 1.78], "Hf33": [1.42, 2.74, 2.21], "O59": [10.01, 1.1, 1.93], "O66": [10.55, 11.29, 6.01], "O76": [0.86, 8.94, 0.91], "O77": [2.11, 0.0, 4.92], "O81": [9.42, 2.2, 5.7], "O90": [7.66, 1.87, 1.94], "O92": [10.55, 4.3, 2.1], "O94": [1.72, 0.43, 1.19], "O98": [0.51, 1.93, 3.91], "Cr112": [0.78, 1.21, 5.51]}}, {"charge": "0", "unpaired_electrons": 3, "carriers": "on or beside the defect", "lowest_of_the_charges_tried_at_fermi_levels": "above 2.58 eV and below 3.85 eV", "formation_energy_in_r2scan_ev": 3.27, "bonds_of_the_added_Cr": "O at 1.87, O at 1.88, O at 1.91, O at 1.97, O at 2.15 Å", "atoms_with_most_spin": [{"atom": "Cr112", "spin": 2.78}], "unpaired_electrons_tried_in_either_method": [1, 3], "starts": {"HSE06": 1, "r²SCAN": 12}, "largest_force_ev_per_angstrom": 0.04, "relaxed_positions_of_atoms_that_moved_over_0.15_angstrom": {"Al7": [0.14, 10.35, 1.81], "Al13": [8.76, 1.36, 0.6], "Al20": [9.3, 8.48, 3.58], "Hf31": [9.03, 1.82, 3.52], "Hf33": [1.47, 2.76, 2.21], "Hf41": [8.8, 5.26, 2.29], "O42": [9.82, 6.84, 2.96], "O59": [9.75, 0.8, 1.92], "O66": [10.52, 11.26, 5.98], "O81": [9.44, 2.21, 5.66], "O86": [9.2, 9.61, 2.23], "O90": [7.62, 1.96, 1.9], "O92": [10.58, 4.3, 2.07], "O94": [1.66, 0.62, 1.25], "O98": [0.45, 1.81, 3.68], "O104": [2.73, 3.41, 0.61], "O106": [4.49, 2.72, 5.62], "Cr112": [0.82, 1.29, 5.48]}}, {"charge": "−1", "unpaired_electrons": 4, "carriers": "on or beside the defect", "lowest_of_the_charges_tried_at_fermi_levels": "above 3.85 eV", "formation_energy_in_r2scan_ev": 6.63, "correction_included_in_hse06_ev": 0.04, "bonds_of_the_added_Cr": "O at 1.88, O at 1.93, O at 2.00 Å", "atoms_with_most_spin": [{"atom": "Cr112", "spin": 3.69}], "other_minima": [{"uncorrected_energy_over_this_in_hse06_ev": 0.09, "unpaired_electrons": 4}], "unpaired_electrons_tried_in_either_method": [0, 2, 4], "starts": {"HSE06": 2, "r²SCAN": 14}, "largest_force_ev_per_angstrom": 0.037, "relaxed_positions_of_atoms_that_moved_over_0.15_angstrom": {"Al3": [4.25, 9.84, 4.51], "Al7": [0.09, 10.4, 1.8], "Al13": [8.68, 1.43, 0.61], "Hf31": [8.94, 1.85, 3.53], "Hf33": [1.41, 2.78, 2.21], "O49": [10.49, 11.54, 10.8], "O59": [9.71, 0.87, 1.88], "O62": [3.62, 8.44, 5.35], "O67": [7.72, 8.38, 4.21], "O76": [0.84, 8.93, 0.96], "O77": [2.59, -0.49, 4.71], "O86": [9.18, 9.65, 2.24], "O87": [1.7, 1.93, 7.13], "O90": [7.53, 1.98, 1.9], "O94": [1.7, 0.7, 1.25], "O98": [0.3, 2.0, 3.67], "O104": [2.72, 3.44, 0.62], "O106": [4.46, 2.78, 5.63], "O108": [2.86, 1.69, 3.25], "Cr112": [0.95, 1.58, 5.44]}}]}